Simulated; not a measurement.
{"material": "ScZn on α-Ga₂O₃(0001)", "family": "contacts to zinc oxide and gallium oxide", "design": {"semiconductor": "alpha-Ga2O3", "face": "(0001)", "contact": "ScZn"}, "name": "ScZn on α-Ga₂O₃(0001)", "semiconductor": "alpha-Ga2O3", "semiconductor_face": "(0001)", "contact": "ScZn", "contact_structure": "relaxed from COD 1527719", "contact_space_group": "Pm-3m", "spin": "none, so any magnetic order is left out", "terminating_element": null, "segregated_element": null, "method": "Periodic cells of alternating semiconductor and contact, each with two interfaces and its own orientation of the contact, which takes the strain. The learned potential PET-MAD chose each cell's endings and arrangement. Our DFT code then relaxed all but the semiconductor's middle in r²SCAN (PAW, 480 eV). A barrier joins r²SCAN's Fermi level to the bulk's HSE06 band edges through the electrostatic potential in that middle, with spin–orbit coupling in the valence edge. It and the interface energy are means of the cell's two interfaces. The interface energy is against the bulk semiconductor and the strained contact, whose strain energy is the learned potential's, at the chemical potentials given, which are in the middle of any range that is left free, and against the pure element for any added atoms. That with no reservoir has each cell at the potentials that favour it least, of those that the two crystals allow. A relaxation has settled once its forces are under 0.12 eV/Å and the next step promises under 0.03 eV, or once they are under 0.35 eV/Å and two steps have gained under 0.03 eV.", "check_against_measurements": {"summary": "This method failed its comparison with measurements on such contacts. Against published electron barriers of 28 contacts on ZnO and β-Ga₂O₃, it was 0.57 eV off (root mean square), and 0.28 eV too low on average. The difference between two contacts was 0.75 eV off, which is worse than the 0.25 eV of predicting none, as it makes barriers vary with the metal far more than measured ones do. Compounds and interface energies are unchecked. That comparison came before the search was made to favour stoichiometric faces, and a rerun of most of its cases was still worse than predicting none. The calculated gaps of ZnO and β-Ga₂O₃ are only 2.50 and 4.19 eV, against a measured 3.35 (as quoted in Allen's thesis, University of Canterbury, 2008) and 4.88 (as quoted by Mock et al., Physical Review B 96, 245205, 2017), so hole barriers are probably too low. So these values are this method's, and aren't known to be a real contact's.", "properties": {}}, "notes": ["every interface is clean and at 0 K; the search lets the outer 3 to 4 Å of each crystal mix, which for a reactive metal can take up most or all of the contact, as that may be only 11 Å thick", "the search is short and can miss the lowest arrangement, and the barriers have no image lowering or band bending", "the k-mesh is shifted to leave out the zone's centre, so states at a band's very edge aren't sampled; a negative barrier means that the Fermi level lies in the band, and its size is rough", "VASP supplied the band edges' small steps from the k-mesh to the true extrema, and the spin–orbit shift", "in choosing the cells, any more or less O than a stoichiometric face has was priced at whichever end of the semiconductor's range of chemical potentials favours it least"], "caution": "Some of these results are doubtful; see the notes after them.", "electron_barrier_eV": -0.15, "hole_barrier_eV": 4.78, "hse06_band_gap_eV": 4.62, "interface_energy_J_per_m2": -5.06, "interface_energy_with_no_reservoir_J_per_m2": -2.13, "values_are": "means over the cells", "cells_without_a_result": 0, "barrier_standard_error_eV": 0.33, "barrier_standard_error_is": "from the difference between a cell's two interfaces", "chemical_potentials_against_the_elements_eV": {"Ga": -2.59, "O": -1.72, "Sc": -0.43, "Zn": -0.43}, "cells": [{"contact_face": "(111)", "contact_strains_percent": [5.8, 5.8], "area_angstrom2": 43.0, "formula": "Ga37O62Sc14Zn11", "electron_barrier_eV": -0.37, "hole_barrier_eV": 4.99, "interface_energy_J_per_m2": -4.35, "rough_electron_barriers_at_the_semiconductors_upper_and_lower_faces_from_the_field_in_its_middle_eV": [0.06, -0.8], "k_mesh": [6, 4, 1], "largest_force_eV_per_angstrom": 0.073, "relaxation_settled": true, "thickest_mixed_layer_angstrom": 3.6, "contact_atoms": 25, "contact_atoms_over_3.6_angstrom_from_the_semiconductors": 6, "structure_from_the_learned_potential": {"lattice_angstrom": [[4.984, 0.0, 0.0], [0.0, 8.633, 0.0], [0.402, 1.047, 33.017]], "species": ["Zn", "Zn", "Zn", "Ga", "Zn", "O", "Sc", "Sc", "Sc", "O", "O", "O", "O", "O", "O", "Sc", "Ga", "Ga", "Ga", "Ga", "O", "O", "O", "O", "O", "O", "Ga", "Ga", "Ga", "Ga", "O", "O", "O", "O", "O", "O", "Ga", "Ga", "Ga", "Ga", "O", "O", "O", "O", "O", "O", "Ga", "Ga", "Ga", "Ga", "O", "O", "O", "O", "O", "O", "Ga", "Ga", "Ga", "Ga", "O", "O", "O", "O", "O", "O", "Ga", "Ga", "Ga", "Ga", "O", "O", "O", "O", "O", "O", "Ga", "Ga", "Ga", "Ga", "O", "O", "O", "O", "O", "O", "Ga", "Ga", "Ga", "Ga", "O", "O", "O", "O", "O", "O", "Ga", "Ga", "Ga", "Ga", "O", "O", "O", "O", "O", "O", "Sc", "Sc", "Sc", "Sc", "Zn", "O", "Zn", "Zn", "Sc", "Sc", "Zn", "Zn", "Sc", "Sc", "Zn", "Zn", "Sc", "Sc"], "cartesian_positions_angstrom": [[2.879, 1.194, -15.281], [4.168, 3.493, -15.186], [4.342, 7.89, -14.72], [0.425, 5.568, -14.515], [1.645, 3.302, -14.893], [0.33, 0.082, -13.108], [2.027, 7.792, -13.022], [4.489, 1.926, -12.956], [2.453, 4.597, -12.306], [3.092, 0.396, -11.726], [3.405, 3.018, -11.459], [3.393, 6.148, -11.377], [1.109, 7.025, -11.273], [0.813, 4.276, -11.26], [0.702, 1.724, -11.236], [4.871, 8.544, -10.914], [2.429, 1.682, -10.476], [4.961, 5.695, -10.448], [4.97, 3.002, -9.984], [2.414, 7.094, -9.827], [4.206, 7.299, -9.241], [1.584, 0.106, -9.215], [4.003, 1.432, -9.2], [4.187, 4.505, -9.048], [1.714, 2.786, -9.005], [1.467, 5.747, -8.941], [2.5, 4.324, -8.131], [4.95, 0.044, -8.051], [2.455, 1.489, -7.616], [0.041, 5.714, -7.5], [3.397, 0.022, -6.854], [3.261, 5.678, -6.821], [3.274, 3.014, -6.806], [0.738, 1.322, -6.792], [0.73, 7.337, -6.783], [0.998, 4.286, -6.74], [-0.016, 2.871, -5.887], [2.493, 7.21, -5.912], [4.997, -0.004, -5.248], [2.477, 4.312, -5.28], [1.754, 8.511, -4.534], [4.212, 1.563, -4.538], [1.51, 2.858, -4.524], [4.222, 4.198, -4.535], [1.724, 5.896, -4.543], [4.004, 7.188, -4.541], [2.492, 1.439, -3.657], [0.0, 5.755, -3.657], [0.0, 2.878, -3.064], [2.492, 7.194, -3.064], [0.757, 4.445, -2.24], [3.249, 2.75, -2.24], [0.979, 1.439, -2.24], [3.249, 0.128, -2.24], [0.757, 7.066, -2.24], [3.471, 5.755, -2.24], [2.492, 4.316, -1.417], [0.0, 0.0, -1.417], [2.492, 1.439, -0.823], [0.0, 5.755, -0.823], [4.228, 1.311, 0.0], [1.736, 3.006, 0.0], [4.005, 4.316, 0.0], [1.736, 5.627, 0.0], [4.228, 7.322, 0.0], [1.513, 8.633, 0.0], [0.0, 2.878, 0.823], [2.492, 7.194, 0.823], [2.492, 4.316, 1.417], [4.984, 8.633, 1.417], [3.249, 5.884, 2.24], [0.757, 4.188, 2.24], [3.471, 2.878, 2.24], [0.757, 1.567, 2.24], [3.249, 8.505, 2.24], [0.979, 7.194, 2.24], [0.0, 5.755, 3.064], [2.492, 1.439, 3.064], [0.0, 2.878, 3.657], [2.492, 7.194, 3.657], [1.715, 2.738, 4.542], [4.235, 4.443, 4.54], [1.55, 5.756, 4.573], [4.242, 7.062, 4.541], [1.726, 0.089, 4.548], [3.976, 1.454, 4.499], [2.506, 4.29, 5.354], [4.947, 8.667, 5.234], [0.018, 5.728, 5.872], [2.489, 1.42, 5.899], [3.447, 8.6, 6.754], [0.754, 1.253, 6.722], [3.278, 2.968, 6.756], [0.728, 7.09, 7.051], [3.364, 5.631, 6.916], [1.005, 4.317, 6.85], [2.519, 7.176, 7.722], [5.029, 2.835, 7.628], [-0.029, 0.059, 8.07], [2.556, 4.161, 8.203], [1.495, 8.314, 9.138], [4.292, 1.569, 8.999], [4.272, 4.096, 9.023], [3.878, 7.483, 9.157], [1.516, 2.802, 9.041], [2.048, 5.691, 9.218], [0.102, 5.889, 9.02], [2.553, 1.245, 9.872], [4.958, 2.976, 10.658], [2.646, 6.819, 10.955], [0.186, -0.399, 11.093], [3.047, 2.731, 11.25], [0.132, 5.656, 12.198], [3.406, 0.675, 12.523], [0.892, 8.373, 13.568], [2.736, 3.774, 12.916], [3.324, 6.64, 14.049], [0.239, 2.645, 13.76], [3.339, 0.901, 15.26], [0.766, 5.431, 15.188], [0.886, 8.123, 16.235], [3.303, 3.939, 15.703], [0.837, 2.399, 16.416], [3.286, 6.859, 17.109]]}, "structure_relaxed_in_r2scan": {"lattice_angstrom": [[4.984, 0.0, 0.0], [0.0, 8.633, 0.0], [0.453, 0.86, 32.902]], "species": ["Zn", "Zn", "Zn", "Ga", "Zn", "O", "Sc", "Sc", "Sc", "O", "O", "O", "O", "O", "O", "Sc", "Ga", "Ga", "Ga", "Ga", "O", "O", "O", "O", "O", "O", "Ga", "Ga", "Ga", "Ga", "O", "O", "O", "O", "O", "O", "Ga", "Ga", "Ga", "Ga", "O", "O", "O", "O", "O", "O", "Ga", "Ga", "Ga", "Ga", "O", "O", "O", "O", "O", "O", "Ga", "Ga", "Ga", "Ga", "O", "O", "O", "O", "O", "O", "Ga", "Ga", "Ga", "Ga", "O", "O", "O", "O", "O", "O", "Ga", "Ga", "Ga", "Ga", "O", "O", "O", "O", "O", "O", "Ga", "Ga", "Ga", "Ga", "O", "O", "O", "O", "O", "O", "Ga", "Ga", "Ga", "Ga", "O", "O", "O", "O", "O", "O", "Sc", "Sc", "Sc", "Sc", "Zn", "O", "Zn", "Zn", "Sc", "Sc", "Zn", "Zn", "Sc", "Sc", "Zn", "Zn", "Sc", "Sc"], "cartesian_positions_angstrom": [[2.772, 1.39, -15.031], [4.05, 3.665, -15.111], [4.209, 8.064, -14.662], [0.34, 5.718, -14.471], [1.549, 3.509, -14.954], [0.231, 0.156, -12.998], [1.93, 7.783, -13.056], [4.853, 2.13, -13.014], [2.487, 4.486, -12.359], [2.956, 0.024, -11.365], [3.482, 2.89, -11.453], [3.331, 5.951, -11.289], [1.024, 6.979, -11.27], [0.822, 4.207, -11.274], [0.794, 1.707, -11.166], [4.889, 8.566, -10.915], [2.499, 1.627, -10.448], [4.968, 5.644, -10.468], [5.017, 2.971, -9.962], [2.444, 7.131, -9.939], [4.218, 7.235, -9.175], [1.594, 0.092, -9.088], [4.036, 1.414, -9.149], [4.235, 4.459, -9.011], [1.761, 2.775, -8.977], [1.503, 5.754, -8.948], [2.516, 4.334, -8.155], [4.954, 0.007, -8.042], [2.447, 1.458, -7.618], [0.052, 5.728, -7.566], [3.422, 0.024, -6.791], [3.282, 5.654, -6.786], [3.262, 2.997, -6.771], [0.74, 1.311, -6.745], [0.727, 7.319, -6.73], [0.998, 4.303, -6.725], [-0.011, 2.88, -5.905], [2.494, 7.193, -5.922], [4.992, 0.0, -5.261], [2.485, 4.308, -5.311], [1.746, 8.504, -4.497], [4.222, 1.567, -4.496], [1.509, 2.868, -4.495], [4.223, 4.191, -4.502], [1.736, 5.887, -4.507], [4.0, 7.195, -4.502], [2.492, 1.439, -3.657], [0.0, 5.755, -3.657], [0.0, 2.878, -3.064], [2.492, 7.194, -3.064], [0.757, 4.445, -2.24], [3.249, 2.75, -2.24], [0.979, 1.439, -2.24], [3.249, 0.128, -2.24], [0.757, 7.066, -2.24], [3.471, 5.755, -2.24], [2.492, 4.316, -1.417], [0.0, 0.0, -1.417], [2.492, 1.439, -0.823], [0.0, 5.755, -0.823], [4.228, 1.311, 0.0], [1.736, 3.006, 0.0], [4.005, 4.316, 0.0], [1.736, 5.627, 0.0], [4.228, 7.322, 0.0], [1.513, 8.633, 0.0], [0.0, 2.878, 0.823], [2.492, 7.194, 0.823], [2.492, 4.316, 1.417], [4.984, 8.633, 1.417], [3.249, 5.884, 2.24], [0.757, 4.188, 2.24], [3.471, 2.878, 2.24], [0.757, 1.567, 2.24], [3.249, 8.505, 2.24], [0.979, 7.194, 2.24], [0.0, 5.755, 3.064], [2.492, 1.439, 3.064], [0.0, 2.878, 3.657], [2.492, 7.194, 3.657], [1.737, 2.753, 4.484], [4.23, 4.446, 4.487], [1.521, 5.751, 4.49], [4.235, 7.065, 4.478], [1.731, 0.119, 4.482], [4.001, 1.431, 4.471], [2.499, 4.318, 5.333], [4.98, 8.628, 5.285], [0.004, 5.744, 5.889], [2.498, 1.435, 5.89], [3.448, 8.617, 6.722], [0.759, 1.307, 6.694], [3.27, 2.99, 6.716], [0.754, 7.261, 6.789], [3.285, 5.64, 6.769], [0.992, 4.325, 6.759], [2.493, 7.184, 7.692], [5.018, 2.865, 7.626], [-0.026, 0.046, 8.051], [2.535, 4.231, 8.148], [1.559, 8.378, 9.024], [4.286, 1.57, 8.959], [4.234, 4.116, 8.964], [3.934, 7.432, 9.088], [1.501, 2.888, 9.0], [2.023, 5.789, 9.104], [0.09, 5.841, 9.452], [2.53, 1.336, 9.834], [4.918, 3.008, 10.694], [2.646, 6.933, 10.953], [0.202, -0.212, 11.101], [3.006, 2.779, 11.242], [0.154, 5.623, 12.226], [3.292, 0.659, 12.526], [0.81, 8.372, 13.592], [2.648, 3.863, 12.858], [3.312, 6.641, 13.965], [0.129, 2.637, 13.743], [3.311, 0.838, 15.318], [0.717, 5.416, 15.187], [0.89, 8.129, 16.25], [3.266, 3.912, 15.676], [0.787, 2.402, 16.397], [3.254, 6.799, 17.034]]}}, {"contact_face": "(111)", "contact_strains_percent": [5.8, 5.8], "area_angstrom2": 43.0, "formula": "Ga37O66Sc14Zn12", "electron_barrier_eV": 0.06, "hole_barrier_eV": 4.56, "interface_energy_J_per_m2": -5.77, "rough_electron_barriers_at_the_semiconductors_upper_and_lower_faces_from_the_field_in_its_middle_eV": [0.57, -0.45], "k_mesh": [6, 4, 1], "largest_force_eV_per_angstrom": 0.108, "relaxation_settled": true, "thickest_mixed_layer_angstrom": 2.1, "contact_atoms": 26, "contact_atoms_over_3.6_angstrom_from_the_semiconductors": 10, "structure_from_the_learned_potential": {"lattice_angstrom": [[4.984, 0.0, 0.0], [0.0, 8.633, 0.0], [-0.779, 4.117, 35.101]], "species": ["Zn", "Zn", "Zn", "Zn", "O", "Sc", "Sc", "O", "O", "O", "Sc", "O", "Sc", "O", "O", "Ga", "Ga", "Ga", "O", "O", "O", "O", "O", "O", "Ga", "Ga", "Ga", "Ga", "O", "O", "O", "O", "O", "O", "Ga", "Ga", "Ga", "Ga", "O", "O", "O", "O", "O", "O", "Ga", "Ga", "Ga", "Ga", "O", "O", "O", "O", "O", "O", "Ga", "Ga", "Ga", "Ga", "O", "O", "O", "O", "O", "O", "Ga", "Ga", "Ga", "Ga", "O", "O", "O", "O", "O", "O", "Ga", "Ga", "Ga", "Ga", "O", "O", "O", "O", "O", "O", "Ga", "Ga", "Ga", "Ga", "O", "O", "O", "O", "O", "O", "Ga", "Ga", "Ga", "Ga", "O", "O", "O", "O", "O", "O", "Ga", "Ga", "Sc", "Sc", "Sc", "O", "O", "O", "O", "O", "Sc", "Zn", "Zn", "Zn", "Zn", "Sc", "Sc", "Zn", "Zn", "Sc", "Sc", "Zn", "Zn", "Sc", "Sc"], "cartesian_positions_angstrom": [[2.758, 4.964, -15.297], [4.676, 0.25, -15.181], [2.438, 2.612, -14.712], [2.655, 6.826, -13.503], [4.551, 0.018, -13.24], [0.184, 5.204, -13.287], [4.829, 1.982, -12.714], [0.922, 3.709, -12.25], [1.263, 6.383, -12.127], [3.759, 5.823, -12.036], [4.865, 7.77, -11.484], [3.464, 2.722, -11.306], [2.35, 4.644, -11.107], [2.924, 8.322, -11.026], [0.615, 1.153, -11.059], [2.369, 1.392, -10.382], [4.799, 2.832, -9.818], [2.602, 7.334, -9.471], [1.644, 3.036, -9.436], [1.714, 5.737, -9.316], [4.076, 4.447, -9.177], [4.419, 7.215, -9.108], [3.918, 1.467, -8.873], [1.736, 0.23, -8.795], [2.469, 4.312, -8.132], [0.014, 0.058, -8.024], [4.958, 5.763, -7.855], [2.541, 1.391, -7.393], [0.925, 4.336, -6.928], [3.258, 5.662, -6.871], [0.786, 7.267, -6.826], [3.213, 3.031, -6.755], [0.764, 1.38, -6.722], [3.509, 8.591, -6.676], [0.014, 2.942, -5.907], [2.466, 7.135, -5.907], [4.965, -0.009, -5.228], [2.509, 4.319, -5.303], [1.733, 8.5, -4.52], [4.212, 1.589, -4.514], [1.517, 2.894, -4.528], [4.245, 4.207, -4.547], [1.728, 5.863, -4.539], [3.995, 7.166, -4.501], [2.492, 1.439, -3.657], [0.0, 5.755, -3.657], [0.0, 2.878, -3.064], [2.492, 7.194, -3.064], [0.757, 4.445, -2.24], [3.249, 2.75, -2.24], [0.979, 1.439, -2.24], [3.249, 0.128, -2.24], [0.757, 7.066, -2.24], [3.471, 5.755, -2.24], [2.492, 4.316, -1.417], [0.0, 0.0, -1.417], [2.492, 1.439, -0.823], [0.0, 5.755, -0.823], [4.228, 1.311, 0.0], [1.736, 3.006, 0.0], [4.005, 4.316, 0.0], [1.736, 5.627, 0.0], [4.228, 7.322, 0.0], [1.513, 8.633, 0.0], [0.0, 2.878, 0.823], [2.492, 7.194, 0.823], [2.492, 4.316, 1.417], [4.984, 8.633, 1.417], [3.249, 5.884, 2.24], [0.757, 4.188, 2.24], [3.471, 2.878, 2.24], [0.757, 1.567, 2.24], [3.249, 8.505, 2.24], [0.979, 7.194, 2.24], [0.0, 5.755, 3.064], [2.492, 1.439, 3.064], [0.0, 2.878, 3.657], [2.492, 7.194, 3.657], [1.73, 2.771, 4.531], [4.253, 4.43, 4.545], [1.512, 5.748, 4.536], [4.219, 7.049, 4.503], [1.729, 0.133, 4.498], [3.993, 1.461, 4.51], [2.515, 4.323, 5.291], [4.967, 8.634, 5.258], [0.002, 5.753, 5.915], [2.468, 1.441, 5.89], [0.781, 7.32, 6.72], [3.483, 0.013, 6.717], [3.238, 5.62, 6.762], [0.754, 1.367, 6.739], [3.18, 3.0, 6.835], [0.898, 4.3, 6.91], [2.523, 7.212, 7.58], [4.896, 2.866, 7.61], [0.045, 8.62, 8.034], [2.434, 4.342, 8.139], [1.763, 8.598, 8.887], [1.692, 5.931, 8.996], [4.442, 1.583, 8.976], [4.029, 7.314, 9.022], [4.029, 4.273, 9.223], [1.747, 3.001, 9.496], [4.884, 5.803, 9.768], [2.782, 1.352, 9.813], [2.153, 7.377, 10.572], [0.367, 1.857, 10.963], [2.651, 4.224, 11.137], [3.536, 6.131, 11.366], [1.009, 5.777, 11.405], [0.607, 8.47, 11.546], [4.138, 3.114, 11.903], [1.631, 2.817, 12.235], [4.821, 7.005, 12.612], [2.93, 1.32, 12.504], [0.536, 3.81, 13.432], [2.076, 8.511, 14.406], [3.681, 4.738, 14.619], [1.335, 5.835, 15.46], [4.179, 1.421, 15.374], [3.885, 7.186, 15.954], [1.721, 2.926, 15.872], [3.998, 4.258, 17.218], [1.572, 0.086, 17.094], [1.582, 5.672, 18.151], [4.004, 1.466, 18.33], [1.465, 2.925, 18.8], [4.102, 7.198, 18.859]]}, "structure_relaxed_in_r2scan": {"lattice_angstrom": [[4.984, 0.0, 0.0], [0.0, 8.633, 0.0], [-0.508, 4.158, 34.933]], "species": ["Zn", "Zn", "Zn", "Zn", "O", "Sc", "Sc", "O", "O", "O", "Sc", "O", "Sc", "O", "O", "Ga", "Ga", "Ga", "O", "O", "O", "O", "O", "O", "Ga", "Ga", "Ga", "Ga", "O", "O", "O", "O", "O", "O", "Ga", "Ga", "Ga", "Ga", "O", "O", "O", "O", "O", "O", "Ga", "Ga", "Ga", "Ga", "O", "O", "O", "O", "O", "O", "Ga", "Ga", "Ga", "Ga", "O", "O", "O", "O", "O", "O", "Ga", "Ga", "Ga", "Ga", "O", "O", "O", "O", "O", "O", "Ga", "Ga", "Ga", "Ga", "O", "O", "O", "O", "O", "O", "Ga", "Ga", "Ga", "Ga", "O", "O", "O", "O", "O", "O", "Ga", "Ga", "Ga", "Ga", "O", "O", "O", "O", "O", "O", "Ga", "Ga", "Sc", "Sc", "Sc", "O", "O", "O", "O", "O", "Sc", "Zn", "Zn", "Zn", "Zn", "Sc", "Sc", "Zn", "Zn", "Sc", "Sc", "Zn", "Zn", "Sc", "Sc"], "cartesian_positions_angstrom": [[2.756, 4.936, -15.003], [4.568, 0.039, -15.156], [2.057, 2.705, -14.509], [2.611, 6.895, -13.412], [4.62, 0.006, -13.186], [0.176, 5.088, -13.15], [4.76, 1.959, -12.727], [0.69, 3.723, -11.713], [1.284, 6.314, -12.002], [3.772, 5.902, -11.943], [4.888, 7.741, -11.473], [3.349, 2.691, -11.275], [2.395, 4.65, -11.087], [2.919, 8.307, -11.01], [0.593, 1.171, -11.006], [2.36, 1.364, -10.361], [4.878, 2.855, -9.953], [2.605, 7.294, -9.49], [1.661, 2.865, -9.147], [1.729, 5.695, -9.23], [4.113, 4.412, -9.122], [4.406, 7.194, -9.052], [3.95, 1.476, -8.869], [1.74, 0.156, -8.772], [2.506, 4.274, -8.104], [0.001, 0.08, -8.041], [4.98, 5.745, -7.853], [2.527, 1.434, -7.483], [0.957, 4.357, -6.841], [3.277, 5.649, -6.816], [0.766, 7.276, -6.765], [3.228, 3.024, -6.696], [0.779, 1.36, -6.679], [3.494, 8.63, -6.658], [0.019, 2.934, -5.912], [2.477, 7.158, -5.922], [4.977, -0.01, -5.265], [2.506, 4.332, -5.311], [1.73, 8.5, -4.479], [4.227, 1.579, -4.473], [1.516, 2.903, -4.491], [4.239, 4.201, -4.506], [1.74, 5.875, -4.5], [3.999, 7.18, -4.474], [2.492, 1.439, -3.657], [0.0, 5.755, -3.657], [0.0, 2.878, -3.064], [2.492, 7.194, -3.064], [0.757, 4.445, -2.24], [3.249, 2.75, -2.24], [0.979, 1.439, -2.24], [3.249, 0.128, -2.24], [0.757, 7.066, -2.24], [3.471, 5.755, -2.24], [2.492, 4.316, -1.417], [0.0, 0.0, -1.417], [2.492, 1.439, -0.823], [0.0, 5.755, -0.823], [4.228, 1.311, 0.0], [1.736, 3.006, 0.0], [4.005, 4.316, 0.0], [1.736, 5.627, 0.0], [4.228, 7.322, 0.0], [1.513, 8.633, 0.0], [0.0, 2.878, 0.823], [2.492, 7.194, 0.823], [2.492, 4.316, 1.417], [4.984, 8.633, 1.417], [3.249, 5.884, 2.24], [0.757, 4.188, 2.24], [3.471, 2.878, 2.24], [0.757, 1.567, 2.24], [3.249, 8.505, 2.24], [0.979, 7.194, 2.24], [0.0, 5.755, 3.064], [2.492, 1.439, 3.064], [0.0, 2.878, 3.657], [2.492, 7.194, 3.657], [1.74, 2.77, 4.481], [4.231, 4.437, 4.494], [1.504, 5.743, 4.477], [4.223, 7.065, 4.446], [1.724, 0.145, 4.46], [3.993, 1.455, 4.464], [2.496, 4.324, 5.317], [4.963, 8.642, 5.265], [-0.005, 5.755, 5.906], [2.455, 1.461, 5.91], [0.76, 7.343, 6.641], [3.472, 0.024, 6.67], [3.229, 5.651, 6.681], [0.73, 1.404, 6.721], [3.196, 3.004, 6.792], [0.945, 4.296, 6.796], [2.498, 7.222, 7.555], [4.893, 2.93, 7.686], [0.023, 8.649, 8.029], [2.43, 4.353, 8.141], [1.739, 8.569, 8.806], [1.688, 5.952, 8.893], [4.434, 1.571, 9.005], [4.022, 7.304, 8.952], [4.145, 4.278, 8.96], [1.757, 3.076, 9.494], [4.858, 5.788, 9.709], [2.742, 1.416, 9.837], [2.162, 7.39, 10.52], [0.327, 1.694, 11.075], [2.476, 4.226, 11.312], [3.53, 6.074, 11.261], [0.984, 5.752, 11.276], [0.606, 8.345, 11.562], [3.906, 2.926, 11.611], [1.425, 2.766, 12.354], [4.866, 6.831, 12.613], [2.948, 1.541, 12.86], [0.935, 3.843, 13.9], [2.096, 8.433, 14.477], [3.6, 4.681, 14.443], [1.423, 5.856, 15.595], [4.333, 1.167, 15.437], [3.914, 7.039, 16.028], [1.88, 2.672, 15.965], [4.168, 4.129, 17.072], [1.683, 0.011, 17.21], [1.789, 5.641, 18.295], [4.137, 1.436, 18.368], [1.618, 2.888, 18.772], [4.198, 7.153, 18.9]]}}], "notes_on_the_results": {"notes": ["in cells 1 and 2 one or more of the contact's atoms have at least four O neighbours, as in their oxide, which the mixed layer's thickness can miss; the barrier is that of this reacted interface", "in cells 1 and 2 the two interfaces together hold much more O than the semiconductor's formula gives, as the search could add and remove atoms; a real contact with less O to draw on could have another barrier", "at electron barriers under 0.27 eV the Fermi level is inside r²SCAN's own conduction band, whose electrons may hold the barrier up", "in all of its cells the two crystals have mixed, so the interface isn't abrupt: the barrier there is that of the mixed layer found, and not of the contact's own crystal and face, and the interface energy includes the heat of that reaction, as far as this thin cell and short search let it go", "the search could add or remove atoms at the chemical potentials given, as if from a reservoir, and the interface energy includes what that gained; had the two crystals been their only source, with pure elements left over, the same cells would give −2.13 J/m², or less if those elements reacted in turn"]}, "run_times": ["structure search with the learned potential PET-MAD, 2 runs (124 to 129 atoms): 733 to 816 s each on 16 vCPUs (AMD EPYC).", "r²SCAN relaxation in our DFT code, 2 runs (124 to 129 atoms): 337 to 469 s each on 16 vCPUs (Intel Xeon).", "r²SCAN single point in our DFT code (124 atoms): 467 s on 16 vCPUs (Intel Xeon).", "r²SCAN single point in our DFT code (129 atoms): 167 s on 16 vCPUs (Intel Xeon)."]}